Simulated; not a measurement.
{"formula": "Ge", "crystal": "Ge", "space_group": "Fd-3m", "property": "how much a point defect lowers the lattice thermal conductivity", "of": {"defect": "Cu on Ge's site", "site": "8a (0.125, 0.125, 0.125)", "charge": -1, "unpaired_electrons": 0, "masses_amu": {"Cu": 63.5, "Ge": 72.6}, "1e20_per_cm3_as_percent_of_the_atoms": 0.23}, "method": {"programs": "VASP 6.6.1, with our own scripts for the relaxations and force constants", "steps": ["The defect's spin and starting structure were taken from a separate search of ours in VASP, among several structures.", "The aim was to relax it in r²SCAN in supercells of 64 and 216 sites, and in HSE06 and PBEsol in 64, in a uniform background charge, and to take its force constants from moving the nearby atoms by ±0.02 Å, for its scattering of phonons. The runs have a cutoff of 420 eV and one k-point, away from Γ, but for r²SCAN's relaxation in the small supercell, which has 4 symmetric ones."], "sites_in_the_supercells": {"small": 64, "large": 216}}, "no_result": "Relaxed in r²SCAN, in the small supercell with 4 symmetric k-points, its highest filled level lies only 0.10 eV below the lowest empty one of that spin. Its vibrations would then mix those levels, which force constants don't describe.", "structure": {"host": {"cell_in_Å": {"r²SCAN": {"a": 5.68}, "HSE06": {"a": 5.675}, "PBEsol": {"a": 5.701}}, "sites_in_r²SCAN": [["Ge", "8a", 0.125, 0.125, 0.125]], "origin_choice": 2, "starting_structure": "a measured one from the Crystallography Open Database"}}, "notes": ["VASP prints its BRMIX warning once in a charged cell's first, rough run, since that starts from neutral atoms' density. That one is harmless."], "run_times": ["r²SCAN relaxation in VASP (64 atoms): 1,203 s on 32 vCPUs (AMD EPYC)."]}